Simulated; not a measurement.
{"material": "amorphous SiO₂/largely crystalline HfO₂ with an oxide layer of 75% Sc and 25% Be", "family": "dipole layers between amorphous silica and largely crystalline hafnia", "design": {"dopant": "Be", "codopant": "Sc", "share": 75}, "added_cations_1e14_per_cm2": {"Be": 1.81, "Sc": 5.44}, "method": "Learned potentials made this structure. NEP89 quenched the two films, and PET-MAD relaxed them, and then, with every mass set to 25 u, melted the middle of the stack at 5000 K, held it at 3200 K for 4.5 ps, cooled it to 1400 K in 9 ps and then to 100 K, and relaxed it. r²SCAN at 500 eV (PAW, Γ point, dipole correction) then relaxed it for up to 12 steps, towards 0.12 eV/Å. Atoms tagged 0 stayed where the potentials put them, and those tagged 2 moved as one body. The undoped stacks' and crystalline oxides' values were calculated beforehand in the DFT code, with the same PAW files. A threshold shift is the vacuum step of a blank, which is the same stack with a layer of HfO₂, less this stack's.", "check_against_measurements": "This method missed its check: for six elements, differences between mean shifts were 0.32 V off, where 0.25 was allowed and predicting no change gives 0.44. That supports a large change's direction, and not its size. The other quantities are unchecked. No measured shift was compared for Be. Measured with Sc alone, in other stacks: −0.05 V for a whole film of its oxide, with fixed charge taken out (Adachi et al., ECS Transactions 11(4), 157, 2007).", "limits": "There is no silicon channel, gate metal or fixed charge, and the layer was put at the interface by hand. The potentials have no explicit long-range electrostatics. PET-MAD's energies favour large dipoles more than r²SCAN's do, so it probably exaggerates differences between layers. The slab's free faces can set its gap. The melt's height is fixed by an assumed volume for each oxide, which the added thickness mostly repeats.", "note": "This is one small glass. Its step scatters from glass to glass by 0.6 to 1.2 V, depending on the layer, so only the mean of many is a prediction. A state's shares are as the DFT code divides it among the atoms, and another division would give other shares.", "zero_of_the_shifts": "The blank only adds HfO₂ to HfO₂, which should shift nothing, yet its vacuum step lies 0.26 ± 0.05 V from that of the stack with no layer, for an unknown cause. So the zero of these shifts is unsure by about that much, and those from the blank were mostly more negative than the measured ones. This layer's mean shift is negative from the blank and positive from the stack with no layer, so the calculation doesn't show which way it moves a threshold.", "threshold_shift_of_all_cells_V": {"mean": -0.103, "standard_error": 0.061, "cells": 128, "mean_from_the_stack_with_no_layer": 0.162}, "r2SCAN": {"vacuum_step_hafnia_less_silica_eV": -1.751, "slab_gap_eV": 4.18, "highest_filled_state_shares": {"Si": 0.0, "O": 0.96, "Hf": 0.04, "Sc": 0.0, "Be": 0.0}, "lowest_empty_state_shares": {"Si": 0.0, "O": 0.41, "Hf": 0.58, "Sc": 0.01, "Be": 0.0}, "threshold_shift_V": 0.51, "largest_force_left_eV_per_angstrom": 0.376, "dopants": {"Be": {"effective_coordination_number": 2.94, "oxygen_bond_angstrom": 1.56, "share_of_its_oxygens_on_Si": 0.17, "share_of_its_oxygens_on_Hf": 0.5}, "Sc": {"effective_coordination_number": 4.71, "oxygen_bond_angstrom": 2.069, "share_of_its_oxygens_on_Si": 0.53, "share_of_its_oxygens_on_Hf": 0.53}}, "Si_O_Si_bridges": 41, "oxygens_on_one_Si": 15, "O_O_bonds": 0}, "structure_from_the_learned_potentials": {"cell_angstrom": [10.5, 10.5, 28.0], "elements": "Si Si O O O O Si Si O Si Si Si O O Si O O O O O Si Si Si O Si Si O O Si Si O Si O O O O O Si Si O O O O O O O O O O O Si O Si O O O Si O O O Si O O O O O O O O Si Si O O O O O Hf Hf Hf O O O Hf O O O O O Hf O Hf O Hf O O O O Hf O O Hf O Hf Hf Hf O O Hf Hf O Hf O O O O O Hf O O O O O Hf Hf Hf O Hf O Hf O O O O O O Hf O O O O O Hf O Hf O O Sc O O Sc Sc O O O O Be Be Sc O O Sc O Sc", "tags": "1110111010001000001010101001111100010000111001100100101001011110011001011121111112121222212121211222122211121122221211122121211222111122222211211111111111111111111", "positions_angstrom": [[4.442, 0.706, 14.798], [8.13, 1.044, 9.074], [1.814, 5.67, 9.4], [2.651, 1.291, 7.097], [8.591, 7.783, 12.52], [6.078, 6.95, 11.763], [6.882, 0.325, 12.989], [8.625, 1.405, 5.987], [6.84, 9.596, 11.963], [2.862, 2.906, 7.027], [1.826, 6.92, 8.38], [10.411, 3.842, 5.937], [4.369, 5.223, 12.787], [6.499, 3.457, 7.26], [7.624, 4.631, 7.304], [4.256, 3.054, 6.106], [7.015, 5.874, 6.481], [8.949, 10.359, 5.565], [1.732, 0.466, 17.544], [7.37, 8.236, 5.439], [0.245, 0.74, 10.838], [3.783, 0.12, 7.134], [2.997, 4.626, 9.735], [3.461, 9.398, 6.103], [7.288, 8.05, 11.618], [7.291, 8.768, 8.645], [8.755, 1.414, 7.63], [7.279, 1.799, 12.409], [8.179, 3.125, 12.761], [7.542, 3.919, 10.139], [0.406, 2.336, 11.115], [5.252, 5.58, 11.456], [2.096, 7.242, 5.234], [6.136, 8.044, 7.755], [7.091, 1.838, 5.501], [1.781, 2.501, 13.32], [9.135, 4.276, 6.85], [0.604, 6.722, 5.721], [6.324, 7.329, 6.291], [3.176, 3.6, 8.486], [3.198, 7.92, 13.802], [2.908, 0.296, 14.467], [7.408, 2.383, 9.623], [7.843, 4.937, 8.868], [9.776, 2.42, 5.355], [7.602, 8.025, 10.023], [1.649, 8.337, 9.129], [1.421, 3.504, 6.52], [3.222, 7.095, 7.557], [8.632, 3.842, 11.373], [3.409, 7.758, 6.079], [8.639, 8.682, 7.686], [7.538, 4.453, 15.329], [4.869, 7.239, 5.57], [3.222, 9.121, 11.146], [10.0, 7.893, 5.456], [8.78, 8.806, 6.037], [1.517, 0.255, 9.97], [7.026, 10.352, 8.893], [6.226, 4.372, 10.967], [1.378, 3.315, 11.966], [6.078, 5.243, 15.571], [2.616, 3.71, 11.013], [5.224, 0.85, 6.91], [3.758, 9.966, 8.595], [0.805, 4.662, 12.69], [4.216, 5.612, 10.182], [0.204, 5.249, 5.101], [0.657, 6.54, 7.338], [2.6, 9.537, 9.726], [5.748, 2.313, 6.388], [9.326, 0.546, 10.073], [0.256, 2.037, 15.6], [1.71, 2.64, 19.225], [7.844, 2.447, 22.894], [6.691, 9.565, 19.244], [5.499, 5.919, 17.661], [2.657, 4.369, 18.696], [2.828, 7.704, 18.757], [3.944, 5.978, 19.041], [9.302, 2.553, 18.603], [2.595, 5.951, 22.888], [8.231, 7.603, 18.798], [10.286, 2.45, 22.837], [6.776, 7.692, 17.411], [7.846, 5.945, 22.889], [2.588, 9.45, 22.891], [10.24, 7.702, 20.88], [8.991, 7.699, 22.467], [4.282, 7.604, 17.111], [6.404, 9.446, 21.366], [9.243, 5.766, 18.558], [8.992, 0.696, 22.469], [1.268, 9.038, 19.254], [7.517, 4.193, 21.077], [0.655, 9.457, 14.974], [9.542, 7.773, 17.13], [3.738, 0.698, 22.467], [4.99, 0.697, 20.882], [7.519, 0.694, 21.081], [0.563, 2.145, 17.648], [4.991, 7.696, 20.88], [3.738, 7.7, 22.464], [3.741, 4.199, 22.468], [8.086, 0.643, 18.848], [3.788, 9.511, 18.681], [6.782, 6.028, 19.325], [1.155, 5.952, 21.361], [5.492, 9.328, 17.59], [7.947, 0.054, 14.229], [6.404, 5.946, 21.366], [7.518, 7.698, 21.079], [4.99, 4.197, 20.884], [10.242, 0.698, 20.881], [9.172, 9.413, 18.993], [10.287, 5.951, 22.834], [0.165, 6.096, 16.953], [4.288, 1.375, 18.057], [4.267, 4.104, 17.421], [2.268, 7.702, 21.073], [2.27, 0.701, 21.075], [1.144, 4.111, 17.131], [6.404, 2.444, 21.367], [8.651, 1.379, 15.488], [1.152, 9.451, 21.362], [6.94, 0.635, 17.133], [5.668, 2.486, 17.354], [10.282, 9.451, 22.836], [1.155, 2.45, 21.364], [2.593, 2.45, 22.893], [9.548, 0.557, 17.178], [4.679, 9.973, 15.853], [6.847, 4.271, 17.653], [9.017, 4.895, 15.837], [5.029, 9.446, 22.834], [8.992, 4.195, 22.464], [5.035, 2.446, 22.841], [5.037, 5.95, 22.84], [7.84, 9.447, 22.9], [2.269, 4.2, 21.077], [1.422, 5.996, 18.954], [8.178, 4.174, 19.071], [10.241, 4.196, 20.878], [0.262, 9.365, 17.59], [0.208, 10.461, 12.318], [0.706, 6.102, 15.018], [2.158, 6.116, 13.494], [9.337, 2.571, 13.778], [1.26, 7.645, 12.371], [2.777, 8.852, 15.415], [1.052, 0.802, 14.059], [6.79, 2.339, 19.239], [1.662, 7.825, 17.013], [4.726, 2.214, 15.357], [7.344, 2.825, 15.771], [3.146, 0.413, 18.323], [2.653, 8.401, 12.332], [0.674, 3.953, 14.676], [5.37, 0.481, 13.52], [7.382, 4.238, 13.682], [4.535, 4.208, 14.521], [2.713, 4.598, 14.789], [10.267, 8.55, 13.175]]}, "structure_after_r2SCAN": {"cell_angstrom": [10.5, 10.5, 28.0], "elements": "Si Si O O O O Si Si O Si Si Si O O Si O O O O O Si Si Si O Si Si O O Si Si O Si O O O O O Si Si O O O O O O O O O O O Si O Si O O O Si O O O Si O O O O O O O O Si Si O O O O O Hf Hf Hf O O O Hf O O O O O Hf O Hf O Hf O O O O Hf O O Hf O Hf Hf Hf O O Hf Hf O Hf O O O O O Hf O O O O O Hf Hf Hf O Hf O Hf O O O O O O Hf O O O O O Hf O Hf O O Sc O O Sc Sc O O O O Be Be Sc O O Sc O Sc", "tags": "1110111010001000001010101001111100010000111001100100101001011110011001011121111112121222212121211222122211121122221211122121211222111122222211211111111111111111111", "positions_angstrom": [[4.479, 0.577, 14.568], [8.125, 1.044, 9.065], [1.821, 5.685, 9.422], [2.651, 1.291, 7.097], [8.514, 7.79, 12.505], [6.036, 6.994, 11.674], [6.786, 0.345, 12.779], [8.625, 1.405, 5.987], [6.822, 9.623, 11.749], [2.862, 2.906, 7.027], [1.826, 6.92, 8.38], [10.411, 3.842, 5.937], [4.324, 5.266, 12.608], [6.499, 3.457, 7.26], [7.624, 4.631, 7.304], [4.256, 3.054, 6.106], [7.015, 5.874, 6.481], [8.949, 10.359, 5.565], [1.791, 0.405, 17.316], [7.37, 8.236, 5.439], [0.253, 0.736, 10.766], [3.783, 0.12, 7.134], [3.023, 4.646, 9.694], [3.461, 9.398, 6.103], [7.268, 8.06, 11.541], [7.291, 8.768, 8.645], [8.755, 1.414, 7.63], [7.225, 1.835, 12.291], [8.156, 3.114, 12.727], [7.554, 3.923, 10.128], [0.433, 2.338, 10.982], [5.255, 5.624, 11.322], [2.096, 7.242, 5.234], [6.136, 8.044, 7.755], [7.091, 1.838, 5.501], [1.87, 2.38, 13.166], [9.135, 4.276, 6.85], [0.604, 6.722, 5.721], [6.324, 7.329, 6.291], [3.176, 3.6, 8.486], [3.317, 7.776, 13.654], [2.93, 0.07, 14.484], [7.42, 2.392, 9.609], [7.843, 4.937, 8.868], [9.776, 2.42, 5.355], [7.654, 7.972, 9.973], [1.631, 8.339, 9.11], [1.421, 3.504, 6.52], [3.222, 7.095, 7.557], [8.633, 3.867, 11.368], [3.409, 7.758, 6.079], [8.639, 8.682, 7.686], [7.511, 4.345, 15.421], [4.869, 7.239, 5.57], [3.206, 9.099, 11.117], [10.0, 7.893, 5.456], [8.78, 8.806, 6.037], [1.523, 0.255, 9.904], [7.026, 10.352, 8.893], [6.23, 4.382, 10.944], [1.44, 3.245, 11.856], [5.931, 5.129, 15.391], [2.703, 3.712, 10.976], [5.224, 0.85, 6.91], [3.758, 9.966, 8.595], [0.844, 4.568, 12.594], [4.274, 5.634, 10.018], [0.204, 5.249, 5.101], [0.657, 6.54, 7.338], [2.595, 9.53, 9.7], [5.748, 2.313, 6.388], [9.317, 0.528, 10.05], [0.344, 1.99, 15.433], [1.795, 2.525, 19.013], [7.778, 2.387, 22.634], [6.701, 9.516, 19.046], [5.506, 5.897, 17.373], [2.675, 4.289, 18.527], [2.738, 7.644, 18.523], [3.92, 5.953, 18.69], [9.338, 2.522, 18.456], [2.528, 5.891, 22.628], [8.221, 7.551, 18.57], [10.22, 2.39, 22.577], [6.748, 7.644, 17.231], [7.78, 5.885, 22.629], [2.521, 9.39, 22.632], [10.174, 7.642, 20.62], [8.924, 7.639, 22.207], [4.291, 7.586, 16.782], [6.338, 9.386, 21.107], [9.246, 5.732, 18.419], [8.925, 0.636, 22.209], [1.211, 8.976, 18.978], [7.451, 4.133, 20.817], [0.209, 9.594, 14.916], [9.537, 7.671, 16.909], [3.672, 0.638, 22.207], [4.924, 0.637, 20.622], [7.453, 0.634, 20.821], [0.607, 2.072, 17.455], [4.924, 7.636, 20.62], [3.672, 7.64, 22.204], [3.674, 4.139, 22.209], [8.156, 0.588, 18.653], [3.763, 9.38, 18.475], [6.73, 5.878, 19.068], [1.088, 5.892, 21.101], [5.51, 9.406, 17.405], [7.775, 0.011, 14.049], [6.338, 5.886, 21.106], [7.452, 7.638, 20.819], [4.924, 4.137, 20.624], [10.175, 0.638, 20.621], [9.154, 9.34, 18.703], [10.221, 5.891, 22.574], [0.135, 5.992, 16.752], [4.532, 0.92, 17.626], [4.392, 3.849, 17.466], [2.202, 7.642, 20.813], [2.203, 0.641, 20.816], [1.209, 4.04, 16.968], [6.337, 2.384, 21.107], [8.717, 1.218, 15.267], [1.085, 9.391, 21.102], [7.062, 0.501, 16.949], [5.731, 2.354, 17.093], [10.216, 9.391, 22.576], [1.089, 2.39, 21.104], [2.527, 2.39, 22.633], [9.616, 0.564, 17.038], [4.986, 9.8, 15.473], [7.098, 4.362, 17.18], [9.088, 4.802, 15.695], [4.963, 9.386, 22.574], [8.925, 4.135, 22.204], [4.969, 2.386, 22.581], [4.97, 5.89, 22.58], [7.773, 9.387, 22.64], [2.203, 4.14, 20.817], [1.394, 5.921, 18.788], [8.198, 4.127, 18.843], [10.175, 4.136, 20.619], [0.245, 9.304, 17.24], [0.224, 10.458, 12.236], [0.797, 5.965, 14.888], [2.2, 6.03, 13.345], [9.332, 2.472, 13.666], [1.241, 7.668, 12.413], [3.184, 8.572, 15.355], [1.133, 0.71, 13.978], [6.772, 2.368, 18.949], [1.682, 7.779, 16.736], [4.761, 2.084, 15.142], [7.406, 2.636, 15.66], [3.183, 0.27, 18.045], [2.65, 8.359, 12.294], [0.765, 3.871, 14.554], [5.216, 0.506, 13.147], [7.362, 4.156, 13.718], [4.612, 4.074, 14.176], [2.826, 4.488, 14.62], [10.186, 8.59, 13.11]]}, "run_times": ["melt and quench of 2 cells with the learned potential PET-MAD, 64 runs (163 atoms): 2,626 to 5,977 s each on 4 vCPUs (AMD EPYC, Intel Xeon).", "r²SCAN relaxation, 128 runs (163 atoms): 97 to 1,027 s each on 16 vCPUs (AMD EPYC, Intel Xeon).", "HSE06 single point, 4 runs (163 atoms): 608 to 987 s each on 16 vCPUs (AMD EPYC, Intel Xeon)."]}